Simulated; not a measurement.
{"step": "Al(N(CH3)2)(Cp)* → Al(Cp)* + N(CH3)2*", "abbreviations": {"Cp": "cyclopentadienyl, C5H5"}, "face": "γ-TiAl(110)", "about": "Part of a network of reactions for the thermal atomic layer deposition of TiAl on itself. The slab was cut from the crystal at rev-vdW-DF2's lattice (a = 2.808, c = 4.064 Å), and is 8.4 Å thick, with its lowest 57% of atoms held and Al outermost. Its indices are those of the usual four-atom cell, whose a is √2 times that one. In rev-vdW-DF2 it had the lowest surface energy, by only 1 to 3%, of 8 endings of 5 low-index faces that aren't polar, each in its smallest cell, at chemical potentials midway between those of the film's equilibria with its two neighbouring solids. In rev-vdW-DF2's tests of this slab with Cl, CO and an adatom, a finer k-mesh than the energies' moved an energy of adsorption by up to 0.02 eV (1.3%), a wider cell (where the site was the same) by 0.02 eV (1.4%), and more held layers by 0.09 eV (6.0%), where the percentages are of those energies' mean size. The film is taken to be this form of the crystal, though it may grow in another, or be amorphous. The clean slab has no moment in rev-vdW-DF2, but r²SCAN+rVV10 has a magnetic state that is 5 meV an atom lower, which isn't used.", "method": "Plane-wave PAW DFT in our DFT code. rev-vdW-DF2 made the structures and vibrations, from starts that learned potentials proposed, and r²SCAN+rVV10, optB88-vdW and RPBE are single points on those structures. optB88-vdW is close kin to rev-vdW-DF2, so their agreement shows little, and RPBE has no dispersion, so it binds large fragments too weakly. A star marks what is adsorbed. Each fragment is alone in its cell on a clean face, where a film that grows is crowded and rough. Energies are electronic, with no zero-point energy unless they say so. The slab is Al48Ti36, with its lowest 48 atoms held, in a cell of 1.37 nm² by 27.5 Å, with a dipole correction. Its k-mesh is 2×2 shifted for structures and 3×3 for energies, which are extrapolated from a Gaussian smearing of 0.2 eV. Each energy had a search for lower electronic states. rev-vdW-DF2's also tested for a magnet, and the other methods have spin only where it found one. Wavenumbers are with the slab held still, so by the reduced mass the stretch of a bond to one of its atoms is too low, by up to about half where that atom is much the lighter. Reactants and products are each at their lowest found, and apart, from runs that aren't among those timed here. Atoms count as bonded within 1.22 times the sum of their covalent radii plus 0.1 Å, and hollows of different stacking aren't told apart.", "search": "The learned potential PET-MAD began 18 scans and 40 guesses with the bonds half made, and refined the lowest, which it also tried at 24 other places. Another learned potential climbed from 32 copies of the lowest tops. DFT tried 3 of the lowest paths, and a lower one may exist. Moves between sites and conformers are taken to be faster than the step. One calculator jumped between all these structures, which is the likely cause of any warning on its trajectory's energy.", "known_errors": ["Against 15 barriers of small molecules on Ru, Rh, Ir and NiAl, derived from measurements (three are those of functionals that match molecular beams, one of them RPBE), the mean absolute error was 0.41 eV (46% of the mean size) in rev-vdW-DF2, 0.50 (55%) in r²SCAN+rVV10, 0.35 (39%) in optB88-vdW and 0.16 (18%) in RPBE. On average rev-vdW-DF2 put the 7 from the gas 0.56 eV (77%) too low, the 5 splittings on the surface 0.29 eV (31%) too low and the 3 recombinations 0.28 eV (22%) too high. In rev-vdW-DF2, 29 differences between them of over 0.2 eV (0.87 on average) were 58% off, and 86% had the right sign. So rev-vdW-DF2 missed our pass mark (0.2 eV and 25%, with differences under 50% off and 85% right in sign). RPBE met it. Trends between faces are barely tested. No measured case had a halogen, a precursor or a large ligand, or was on Mo or a silicide.", "In all 26 whole reactions that were checked against tabulated enthalpies (of metal halides, carbonyls and RuO₄), all four methods put the way from the gaseous precursor to the film too far uphill, by a mean 1.6 to 1.9 eV a molecule (47% to 57% of the mean size). Their spread doesn't show this error, and how it's shared among the steps is unknown.", "A random 162 steps were searched again on PET-MAD alone, about three times as hard and from another seed. In rev-vdW-DF2 its top was over 0.1 eV lower (about 14% of a typical barrier) in 24, and that much higher in 11. Only 10 of the lower ones were converged saddles that lead to the products, and those were at most 0.5 eV lower.", "As a test of the program alone, VASP made r²SCAN+rVV10 single points on the same structures for 1099 steps of smaller fragments without spin. Its barriers differed from our DFT code's by a mean 0.004 eV (0.6% of their mean size), and by at most 0.03."], "outcome": "The top is a saddle that was converged on DFT's forces, with a negative curvature along its mode. DFT relaxations from its two sides gave the structures before and after it. Those could stop at 0.05 eV/Å, so either may be a shelf and no true minimum.", "top_above_the_reactants_eV": {"rev-vdW-DF2": 0.93, "r²SCAN+rVV10": 1.03, "optB88-vdW": 0.92, "RPBE": 0.84, "range": "0.19 eV, 20% of their mean size (0.11 eV without RPBE)"}, "reaction_energy_eV": {"rev-vdW-DF2": 0.28, "r²SCAN+rVV10": 0.25, "optB88-vdW": 0.32, "RPBE": 0.09, "range": "0.23 eV, 98% of their mean size (0.07 eV without RPBE)", "signs": "agree"}, "rates": {"about": "By transition-state theory, at kT/h over the highest in free energy of the top and the two sides, with no tunnelling, diffusion or count of equivalent paths. Where two fragments meet, a constant is per site, and is to be multiplied by both coverages. The adsorbate's atoms vibrate harmonically on a rigid slab, with imaginary modes and those under 50 cm⁻¹ raised to that, which understates the entropy of what is loosely bound.", "°C": [200, 300, 400], "forward": {"rev-vdW-DF2_zero_point_change_to_the_top_eV": -0.04, "rev-vdW-DF2_prefactor_over_the_top_at_300_°C_per_s": "1.9e+13", "log10_rate_constant_per_s": {"rev-vdW-DF2": [3.7, 5.4, 6.6], "r²SCAN+rVV10": [2.7, 4.6, 5.9], "optB88-vdW": [3.8, 5.5, 6.7], "RPBE": [4.8, 6.3, 7.4], "range": [2.1, 1.7, 1.5], "range_without_RPBE": [1.1, 0.9, 0.8]}}, "backward": {"rev-vdW-DF2_zero_point_change_to_the_top_eV": -0.05, "rev-vdW-DF2_prefactor_over_the_top_at_300_°C_per_s": "5.7e+12", "log10_rate_constant_per_s": {"rev-vdW-DF2": [6.3, 7.5, 8.3], "r²SCAN+rVV10": [4.9, 6.3, 7.3], "optB88-vdW": [6.9, 7.9, 8.7], "RPBE": [5.3, 6.6, 7.6], "range": [2.0, 1.6, 1.4], "range_without_RPBE": [2.0, 1.6, 1.4]}}}, "in_rev-vdW-DF2": {"apart": {"Al(N(CH3)2)(Cp)*": "Al to 4 Al and 1 Ti; N to 1 Al", "Al(Cp)*": "Al to 4 Al and 1 Ti", "N(CH3)2*": "N to 2 Al"}, "along_the_path": {"before": {"eV_against_the_top_on_the_structures_mesh": -0.92, "parting_Al1–N6_Å": 1.99, "bonded": "Al to 4 Al and 1 Ti; N to 1 Al"}, "top": {"eV_against_the_top_on_the_structures_mesh": 0.0, "parting_Al1–N6_Å": 3.33, "bonded": "Al to 4 Al and 1 Ti; N to 1 Al"}, "after": {"eV_against_the_top_on_the_structures_mesh": -0.49, "parting_Al1–N6_Å": 3.84, "bonded": "Al to 4 Al and 1 Ti; N to 2 Al"}}, "at_the_top": {"bonds_to_the_slab_Å": {"Al1–Ti(s)": [2.52], "Al1–Al(s)": [2.76, 2.77, 2.87, 2.89], "N6–Al(s)": [1.89]}, "own_bonds_Å": {"C2–N6": 1.45, "N6–C7": 1.46, "Al1–C11": 2.52, "Al1–C13": 2.08, "C11–C13": 1.45, "C13–C15": 1.46, "C15–C17": 1.39, "C11–C19": 1.4, "C17–C19": 1.43}, "bader_charge_e": -1.12, "bader_charges_e": {"Al1": 0.38, "C2": 0.33, "N6": -1.37, "C7": 0.32, "C11": -0.14, "C13": -0.51, "C15": -0.1, "C17": -0.06, "C19": -0.12}, "work_function_eV": {"clean": 4.29, "with_it": 3.91}, "d_band_centre_of_the_bonded_atoms_when_clean_eV": 1.13, "largest_move_of_a_slab_atom_Å": 0.24, "wavenumbers_cm-1": "98i 40 53 71 93 104 111 132 140 154 195 210 219 248 256 322 428 487 584 625 729 746 758 818 821 851 882 933 978 986 1039 1049 1060 1066 1102 1110 1135 1220 1236 1304 1364 1383 1399 1405 1411 1422 1433 1458 1461 2836 2844 2867 2881 2974 2975 3073 3109 3122 3129 3151", "structure_Å": "Al1 0.00 0.00 1.20; C2 3.47 -2.14 2.76; H3 3.89 -3.12 3.08; H4 3.24 -1.57 3.68; H5 4.24 -1.60 2.21; N6 2.28 -2.31 1.94; C7 1.24 -3.00 2.70; H8 0.99 -2.45 3.63; H9 0.33 -3.11 2.09; H10 1.56 -4.01 3.01; C11 -1.08 1.35 3.03; H12 -0.58 2.32 3.01; C13 -0.43 0.07 3.23; H14 0.53 -0.05 3.74; C15 -1.49 -0.92 3.24; H16 -1.36 -1.99 3.41; C17 -2.70 -0.27 3.01; H18 -3.67 -0.76 2.91; C19 -2.45 1.12 2.86; H20 -3.21 1.89 2.69; Ti(s) -0.01 -0.18 -1.31; Al(s) 2.18 -1.58 0.21; Al(s) -2.10 -1.57 0.00; Al(s) 2.18 1.23 0.00; Al(s) -2.16 1.25 0.01"}}, "run_times": ["a search for a fragment's poses with the learned potential PET-MAD (104 atoms): 485 s on 16 vCPUs (AMD EPYC).", "a search for a step's saddles with the learned potential PET-MAD (104 atoms): 2,156 s on 16 vCPUs (AMD EPYC).", "rev-vdW-DF2 search for a saddle and its ends in our DFT code, with the learned potential PET-MAD choosing the steps, 2 runs (104 atoms): 471 to 551 s each on 16 vCPUs (AMD EPYC).", "rev-vdW-DF2 relaxation of a slab in our DFT code (84 atoms): 24 s on 16 vCPUs (AMD EPYC).", "rev-vdW-DF2 single point on a slab in our DFT code, with a search for lower electronic states, 3 runs (84 to 104 atoms): 22 to 745 s each on 16 vCPUs (AMD EPYC).", "r²SCAN+rVV10 single point on a slab in our DFT code, with a search for lower electronic states, 2 runs (84 to 104 atoms): 122 to 263 s each on 16 vCPUs (AMD EPYC).", "optB88-vdW single point on a slab in our DFT code, with a search for lower electronic states, 2 runs (84 to 104 atoms): 37 to 91 s each on 16 vCPUs (AMD EPYC, Intel Xeon).", "RPBE single point on a slab in our DFT code, with a search for lower electronic states, 2 runs (84 to 104 atoms): 27 to 42 s each on 16 vCPUs (AMD EPYC).", "searches for saddles and their ends with a learned potential, and not DFT (104 atoms): 35 s on one shared H100.", "rev-vdW-DF2 force constants of an adsorbate by finite differences in our DFT code, 4 runs (104 atoms): 477 to 2,013 s each on 16 vCPUs (AMD EPYC, Intel Xeon)."]}